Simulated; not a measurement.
{"formula": "CaFeNiSi2", "space_group": "I-4m2", "property": "relaxed structure and formation energy", "method": {"name": "r²SCAN", "program": "dft", "known_error": "On magnetic metals in our tests, it missed measured formation enthalpies by 0.08 eV per atom and volumes by 2% on average. Its competing phases and elements may have used any of our builds. Put on one zero, their energies agreed within 0.13 meV per atom in nine of ten, but about one magnetic run in fifty ended in another state."}, "notes": ["A learned potential took the relaxation's first steps, and DFT finished it. No distortion of lower symmetry was looked for, except any that an order of spins or orbitals brings, so the crystal may be unstable against one.", "The hull is built from a list of measured and predicted phases of these elements, in the same method. Most of those were relaxed by a learned potential and then loosely by DFT, which in a few left the potential's cell as it was.", "In our tests the cohesive energies of 22 transition metals missed by 0.4 eV per atom on average, and a compound carries its elements' errors in proportion.", "The states at the Fermi level are averaged over about 0.1 eV.", "Our list of phases has no other structure of this formula, so none was compared.", "r²SCAN puts the magnetic metals Cr, Fe and Co too low in energy beside many of their compounds, so one that has been made can seem unstable, most of all where that element is among its competing phases. In our tests, the formation energies of CoSb, Co₂P, Zr₂Co, HfCo₂, FeGe, FeSi and Cr₃Si lay about 0.1 to 0.2 eV per atom above measured ones, but those of Pt's alloys with Cr or Fe (CrPt₃, FePt, FePt₃ and Fe₃Pt) lay about as far below.", "r²SCAN can give a metal moments that are too large, or that the real one lacks, and can choose the wrong order."], "values": {"formation_energy_eV_per_atom": -0.491, "energy_above_hull_meV_per_atom": 29, "cohesive_energy_eV_per_atom": 4.64, "band_gap_eV": 0.0, "states_at_fermi_level_per_eV_per_atom": 0.7, "unenhanced_sommerfeld_coefficient_mJ_per_K2_per_mol_of_atoms": 1.66, "density_g_per_cm3": 4.53, "volume_Å3_per_atom": 15.45, "magnetic_order": "antiferromagnetic", "kind_of_order_is_decided_in_this_method": true, "net_moment_μB_per_formula_unit": 0.0, "dimensions_of_bonding": 3, "is_polar": false, "nearest_neighbours_Å": {"Fe–Si": 2.3, "Ni–Si": 2.3, "Ca–Si": 3.09}, "neighbours": {"Ca": "8 Si at 3.09 Å, 4 Fe at 3.15 Å and 4 Ni at 3.15 Å [2 more Si at 3.60 Å]", "Fe": "4 Si at 2.30 Å, 4 Ni at 2.81 Å and 4 Ca at 3.15 Å", "Ni": "4 Si at 2.30 Å, 4 Fe at 2.81 Å and 4 Ca at 3.15 Å", "Si": "2 Fe at 2.30 Å, 2 Ni at 2.30 Å, 1 Si at 2.55 Å and 4 Ca at 3.09 Å [1 more Ca at 3.60 Å]"}, "shortest_distances_of_other_pairs_Å": {"Ca–Ca": 3.98, "Fe–Fe": 3.98, "Ni–Ni": 3.98}, "lowest_mixture_of_other_formulas": [{"formula": "CaNi2Si2", "space_group": "I4/mmm", "share_of_atoms": 0.333, "formation_energy_eV_per_atom": -0.653, "structure_is_from": "the Materials Project"}, {"formula": "Fe3Si", "space_group": "Pm-3n", "share_of_atoms": 0.267, "formation_energy_eV_per_atom": -0.217, "structure_is_from": "our own calculations"}, {"formula": "CaNiSi2", "space_group": "Cmcm", "share_of_atoms": 0.267, "formation_energy_eV_per_atom": -0.613, "structure_is_by_analogy": true}, {"formula": "CaSi", "space_group": "Cmcm", "share_of_atoms": 0.133, "formation_energy_eV_per_atom": -0.609, "structure_is_from": "the Materials Project"}], "energy_above_that_mixture_meV_per_atom": 29}, "structure": {"cell": {"a": 3.981, "c": 9.747}, "sites": [["Ca", "2a", 0, 0, 0], ["Fe", "2c", 0, 0.5, 0.25], ["Ni", "2d", 0, 0.5, 0.75], ["Si", "4e", 0, 0, 0.3691]], "relaxed_in": "r²SCAN", "before_relaxation": {"source": "a calculated one from the Alexandria database", "space_group": "I-4m2", "cell": {"a": 3.916, "c": 9.942}, "sites": [["Ca", "2a", 0, 0, 0], ["Fe", "2c", 0, 0.5, 0.25], ["Ni", "2d", 0, 0.5, 0.75], ["Si", "4e", 0, 0, 0.3699]]}}, "notes_on_the_results": {"notes": ["The formation energy is relative to fcc Ca, ferromagnetic bcc Fe, ferromagnetic fcc Ni and diamond Si.", "The Fe₃Si in the mixture lies 15 meV per atom below a measured form, which is in space group Fm-3m (COD 9015475).", "The relaxed crystal is itself among the listed phases, one from Alexandria."]}, "run_times": {"relaxation_and_ground_state": ["The learned potential PET-OMat, first guess at the structure, which DFT may not use (5 atoms): 10 s on 4 vCPUs (AMD EPYC).", "r²SCAN single point, 16 runs: from 4 s (5 atoms, 400 k-points, light settings) to 33 s (10 atoms, 216 k-points, spin-polarised, light settings) on 4 vCPUs (AMD EPYC), summing to 4.1 min.", "r²SCAN single point, 3 runs (10 atoms, spin-polarised): from 12 s (256 k-points, light settings) to 19 s (600 k-points) on 16 vCPUs (AMD EPYC), summing to 44 s.", "r²SCAN relaxation, 2 runs (5 atoms, 512 k-points, 6 steps): 12 s and 31 s (spin-polarised) on 4 vCPUs (AMD EPYC).", "r²SCAN relaxation, 3 runs (spin-polarised): from 14 s (5 atoms, 1,125 k-points, 4 steps) to 22 s (10 atoms, 240 k-points, 6 steps) on 16 vCPUs (AMD EPYC), summing to 56 s.", "r²SCAN single point with band energies (10 atoms, 600 k-points, bands at 240 k-points, spin-polarised): 53 s on 16 vCPUs (AMD EPYC).", "Together these used 61 vCPU-minutes."]}}